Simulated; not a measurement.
{"formula": "Zr3IrAu2Zn3", "space_group": "P-62m", "property": "Mössbauer parameters", "of": {"nucleus": "193Ir"}, "method": {"name": "r²SCAN", "program": "dft", "known_error": "These runs use's own PAW data, which differ from the ground state's."}, "notes": ["Spin–orbit coupling is left out, which can move the gradients at and beside Ir and Au. In our tests it moved some heavy elements' by next to nothing, and Bi's in Bi₂Se₃ by over half."], "structure": {"cell": {"a": 7.49, "c": 3.252}, "sites": [["Zr", "3f", 0.3684, 0, 0], ["Ir", "1a", 0, 0, 0], ["Au", "2d", "1/3", "2/3", 0.5], ["Zn", "3g", 0.717, 0, 0.5]], "relaxed_in": "r²SCAN", "starting_structure": "a calculated one from the Open Quantum Materials Database"}, "values": {"sites": {"Ir": {"isomer_shift_mm_per_s": 0.04, "quadrupole_splitting_mm_per_s": 5.67, "Vzz_1e21_V_per_m2": 36.8, "asymmetry": 0, "Vzz_axis": "along c"}}}, "ground_state": {"method": "r²SCAN", "program": "dft", "energy_above_hull_meV_per_atom": 78, "magnetic_order": "none"}, "notes_on_the_results": {"notes": ["The parameters are for atoms at rest. Velocities are for the γ ray of 73 keV. The splitting has the sign of eQVzz, for the ground level's tabulated quadrupole moment Q of +751 mb (Stone, IAEA, INDC(NDS)-0833, 2021).", "By Löwdin's projections in the DFT code, Ir's d orbitals hold 8.22 electrons, and dxy + dx²−y² − (dxz + dyz)/2 − dz² is +0.09, with z along the axis of Vzz. These counts move charge from anions to cations, so they compare only between sites with like neighbours, and to about 0.03 electron. A positive imbalance makes Vzz more positive, but uneven p orbitals, which aren't counted, often outweigh it.", "The isomer shift is against Ir metal, from the density at the nucleus by a straight line that is fitted to the measured shifts of 7 sites. So few sites make the known error itself unsure, and five of them are complex ions, which we calculated in salts of our own choice."]}, "run_times": {"this_property": ["r²SCAN single point with electric field gradients (9 atoms, 3,025 k-points): 78 s on 4 vCPUs (Intel Xeon).", "r²SCAN single point with electric field gradients on a coarser k-mesh as a check (9 atoms, 1,620 k-points): 75 s on 4 vCPUs (Intel Xeon).", "r²SCAN single point (9 atoms, 735 k-points): 56 s on 4 vCPUs (Intel Xeon).", "Together these used 14 vCPU-minutes."]}}